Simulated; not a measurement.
{"formula": "Sb2S3", "space_group": "R-3m", "property": "infrared spectrum", "method": {"name": "r²SCAN+rVV10, from the harmonic vibrations at Γ and the Born charges, with the response to a field in r²SCAN", "program": "dft", "known_error": "In our tests of r²SCAN on 200 measured infrared and Raman lines of 41 crystals, half of the frequencies were within 1.6% and nine in ten within 7%, soft ones worst, but no intensity was compared with a measurement."}, "notes": ["By symmetry, the optical modes are 2A1g + 2Eg, seen in Raman spectra alone; and 2A2u + 2Eu, seen in infrared spectra alone.", "Only a few kinds of bond are examined in naming a mode's motion, so it may also stretch others.", "The lines are at their harmonic, transverse frequencies. Stability away from Γ wasn't calculated. Intensities are areas, averaged over directions and for a mole of the formula as it's written. A relative one has the largest as 100, and is null where symmetry forbids the line. Brackets give the direction of the field that is absorbed. Only the main shares of the kinetic energy are given.", "The values leave out spin–orbit coupling.", "The remaining notes are on the crystal's structure and ground state.", "Without spin–orbit coupling, a narrow gap in r²SCAN+rVV10 of a compound of Sb, Te, Hg or Tl can be too wide as well as too narrow."], "caution": "The crystal's structure or ground state is in some doubt; see the notes after the results.", "structure": {"cell": {"a": 3.891, "c": 27.869}, "sites": [["Sb", "6c", 0, 0, 0.3983], ["S", "3a", 0, 0, 0], ["S", "6c", 0, 0, 0.2172]], "relaxed_in": "r²SCAN+rVV10", "starting_structure": "a calculated one from the Alexandria database"}, "values": {"infrared_active_lines": 4, "strongest_line_cm-1": 77, "its_intensity_km_per_mol": 5658, "total_intensity_km_per_mol": 6003, "highest_polar_longitudinal_frequency_cm-1": 275, "lines": [{"frequency_cm-1": 51, "symmetry": "Eg", "relative_intensity": null, "raman_active": true, "kinetic_energy": "Sb 93%"}, {"frequency_cm-1": 77, "symmetry": "Eu (⊥ c)", "relative_intensity": 100, "raman_active": false, "kinetic_energy": "S 72%, Sb 28%", "motion": "stretches Sb–S"}, {"frequency_cm-1": 106, "symmetry": "A1g", "relative_intensity": null, "raman_active": true, "kinetic_energy": "Sb 77%, S 23%"}, {"frequency_cm-1": 197, "symmetry": "Eg", "relative_intensity": null, "raman_active": true, "kinetic_energy": "S 93%"}, {"frequency_cm-1": 217, "symmetry": "Eu (⊥ c)", "relative_intensity": 0, "raman_active": false, "kinetic_energy": "S 100%"}, {"frequency_cm-1": 238, "symmetry": "A2u (∥ c)", "relative_intensity": 4, "raman_active": false, "kinetic_energy": "S 90%", "motion": "stretches Sb–S"}, {"frequency_cm-1": 262, "symmetry": "A2u (∥ c)", "relative_intensity": 1, "raman_active": false, "kinetic_energy": "S 81%, Sb 19%"}, {"frequency_cm-1": 291, "symmetry": "A1g", "relative_intensity": null, "raman_active": true, "kinetic_energy": "S 77%, Sb 23%"}]}, "ground_state": {"method": "r²SCAN+rVV10", "program": "dft", "energy_above_hull_meV_per_atom": 76, "magnetic_order": "none"}, "notes_on_the_results": {"notes": ["The Born charges, as means over directions and each element's atoms, are 5.44 for Sb and −3.62 for S. A line's dipole needn't follow from the mean Born charges, since their principal values run from 2.11 to 7.10 for Sb and from −4.78 to −0.89 for S.", "The remaining notes are on the crystal's structure and ground state.", "The crystal lies 76 meV per atom above another structure of this formula, one from the Materials Project in space group Pnma, whose strongest bonds, judged by their lengths, form chains."]}, "run_times": {"this_property": ["r²SCAN+rVV10 finite-difference Γ-point phonons with their ground state, 2 runs (5 atoms): 20 s (432 k-points) and 24 s (1,350 k-points) on 16 vCPUs.", "r²SCAN DFPT permittivity and Born charges with their ground state (5 atoms, 432 k-points, further k-points of its own for the field's response): 28 s on 16 vCPUs (AMD EPYC).", "Together these used 19 vCPU-minutes."]}}